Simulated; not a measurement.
{"formula": "Sc3CrC3", "space_group": "Cmcm", "property": "magnetic ground state among collinear orders", "method": {"name": "r²SCAN", "program": "dft", "known_error": "On metals with no moment on V to Ni or in an f shell in our tests, it told rightly whether a magnet has a net moment or is an antiferromagnet in 4 of 7, gave moments to 7 of 18 that have no magnetic order, and made weak magnets' moments several times too large. Its competing phases and elements may have used one too. Put on one zero, their energies agreed within 0.13 meV per atom in nine of ten, but about one magnetic run in fifty ended in another state."}, "notes": ["The moments are spins alone, and a site's is that within a sphere whose radius is about 0.4 of its atom's shortest bond.", "A label such as Sc1 counts that element's sites, in the structure's order.", "The polarisation is averaged over about 0.1 eV.", "r²SCAN puts the magnetic metals Cr, Fe and Co too low in energy beside many of their compounds, so one that has been made can seem unstable, most of all where that element is among its competing phases."], "caution": "Some of these results are doubtful; see the notes after them.", "values": {"magnetic_order": "ferromagnetic", "kind_of_order_is_decided_in_this_method": false, "net_moment_μB_per_formula_unit": 0.56, "magnetisation_T": 0.069, "site_moments_μB": {"Sc1": 0.07, "Sc2": 0.05, "Cr": 0.03}, "spin_polarisation_at_fermi_level_percent": 14, "list_of_orders": [{"order": "parallel spins", "energy_meV_per_magnetic_atom": 0}, {"order": "no moments", "energy_meV_per_magnetic_atom": 11.4}]}, "structure": {"cell": {"a": 8.172, "b": 9.719, "c": 4.714}, "sites": [["Sc", "4c", 0, 0.1101, 0.25], ["Sc", "8g", 0.2187, 0.3816, 0.25], ["Cr", "4c", 0, 0.6918, 0.25], ["C", "4c", 0, 0.8775, 0.25], ["C", "8g", 0.207, 0.622, 0.25]], "relaxed_in": "r²SCAN", "starting_structure": "a calculated one from the Alexandria database"}, "ground_state": {"method": "r²SCAN", "program": "dft", "energy_above_hull_meV_per_atom": 20}, "notes_on_the_results": {"notes": ["By their coarse meshes of k-points, the list's energies can be several meV off.", "The magnetic order is undecided, since the lowest states are too close to rank with confidence. One of them has opposed spins and no net moment, and the values are for another. DFT often gives a metal weak moments that the real one lacks, so this one's may not be real.", "This is the lowest state found from seven collinear starts. The list's distances and energies, per Sc, are from rougher runs with fewer k-points, on the structure relaxed from parallel spins. With the two compared states relaxed and with the full k-points, the best other state lies 2.2 meV per Sc higher."]}}